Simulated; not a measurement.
{"series": "the step X–Y + H₂ → X–H + H–Y (X and Y are the bond's own atoms), at the bonds of one interface in a stack of amorphous Al₂O₃ on amorphous In₃GaZn₂O₈, at interface 2, amorphous In₃GaZn₂O₈ over amorphous Al₂O₃", "what_changes": "the bond", "about": "These values are gathered from the members' own records, and the series may have further members that aren't given here. A pair of members is compared in the methods that have both. The methods disagree on it if two put it in opposite orders, each by more than any stated margin, and it's otherwise too close to tell if one is within that margin. Signs are counted likewise. A percentage is null where the mean size is within the margin. Agreement between methods doesn't show that they're right.", "quantities": [{"quantity": "the barrier from the start, in eV", "methods_and_checks": ["Plane-wave PAW DFT, with waves that fade out about a cutoff of 510 eV and end at 561, the one k-point (¼, ¼, ¼) and 0.01 eV of Gaussian smearing. A learned potential proposed each route, and r²SCAN and HSE06 each relaxed its ends and its elastic band, unless a member's note says otherwise. The other hybrids are single points on HSE06's path, and the other functionals on r²SCAN's. Each member has its own lowest route, so the partner atoms can differ, as well as what the series changes. A route has a start and an end. Each is this route's own local minimum, with the reactants or the products side by side, and their lowest form can lie well under it. Against 10 measured activation energies of H₂'s reaction with dangling bonds and of the H's loss, with zero-point terms, HSE06 was 0.35 eV off on average (16% of their size). That missed our marks, but beat predicting no change between like cases. The others' mean misses were: HISS 0.36 eV (17%), r²SCAN 0.39 eV (18%). At the Si and Ge of a channel, its barriers counted from H₂ in the gas were on average 0.33 eV too low (21%), and its energies to free an H atom 0.48 eV too high (18%). Some of the measured barriers count from H₂ dissolved in the oxide, which could move that first error by 0.1 eV (6%) either way. Those are all in Si, SiGe, SiC or SiO₂, and no other material's, passivant's or step's energy was checked."], "members": [{"member": "one of the stack's own Al–O bonds, at Al165–O222, 2.8 Å into the amorphous Al₂O₃ from interface 2, amorphous In₃GaZn₂O₈ over amorphous Al₂O₃", "note": "In r²SCAN another route's end, with the products placed otherwise, lies 0.48 eV under this one's, so the barrier from there is that much higher. The two paths differ in whether O134–Al171 changes, so some of the functionals' spread may come from that.", "HSE06": 0.56, "HISS": 0.58, "r²SCAN": 0.59, "r²SCAN+rVV10": 0.62, "RPBE": 0.72}, {"member": "one of the stack's own Zn–O bonds, at Zn51–O252, 0.6 Å into the amorphous In₃GaZn₂O₈ from interface 2, amorphous In₃GaZn₂O₈ over amorphous Al₂O₃", "note": "In HSE06 and r²SCAN an atom over 5 Å away moves by over 0.4 Å between the ends, so the energies may include a change in the stack itself. In HSE06 and r²SCAN the top is that of the reactants' approach, and H271–H272 breaks between later images, so no rates are given. In r²SCAN another route's start, with the reactants placed otherwise, lies 0.97 eV under this one's, so the barrier from there is that much higher.", "HSE06": 0.19, "HISS": 0.17, "r²SCAN": 0.14, "r²SCAN+rVV10": 0.14, "RPBE": 0.19}], "agreement": {"margin": 0.05, "all methods": {"on_each_member's_sign": {"agree": 2, "disagree": 0}, "on_each_pair's_order": {"agree": 1, "disagree": 0}}, "HISS against HSE06": {"on_each_member's_sign": {"agree": 2, "disagree": 0}, "on_each_pair's_order": {"agree": 1, "disagree": 0}, "mean_difference": 0.0, "mean_absolute_difference_as_percent_of_the_mean_size": 5.3, "mean_absolute_difference_in_changes_between_members_as_percent_of_their_mean_size": 10.8}, "r²SCAN against HSE06": {"on_each_member's_sign": {"agree": 2, "disagree": 0}, "on_each_pair's_order": {"agree": 1, "disagree": 0}, "mean_difference": -0.01, "mean_absolute_difference_as_percent_of_the_mean_size": 10.7, "mean_absolute_difference_in_changes_between_members_as_percent_of_their_mean_size": 21.6}, "r²SCAN+rVV10 against HSE06": {"on_each_member's_sign": {"agree": 2, "disagree": 0}, "on_each_pair's_order": {"agree": 1, "disagree": 0}, "mean_difference": 0.005, "mean_absolute_difference_as_percent_of_the_mean_size": 14.7, "mean_absolute_difference_in_changes_between_members_as_percent_of_their_mean_size": 29.7}, "RPBE against HSE06": {"on_each_member's_sign": {"agree": 2, "disagree": 0}, "on_each_pair's_order": {"agree": 1, "disagree": 0}, "mean_difference": 0.08, "mean_absolute_difference_as_percent_of_the_mean_size": 21.3, "mean_absolute_difference_in_changes_between_members_as_percent_of_their_mean_size": 43.2}}}, {"quantity": "the reverse barrier, in eV", "methods_and_checks": ["Plane-wave PAW DFT, with waves that fade out about a cutoff of 510 eV and end at 561, the one k-point (¼, ¼, ¼) and 0.01 eV of Gaussian smearing. A learned potential proposed each route, and r²SCAN and HSE06 each relaxed its ends and its elastic band, unless a member's note says otherwise. The other hybrids are single points on HSE06's path, and the other functionals on r²SCAN's. Each member has its own lowest route, so the partner atoms can differ, as well as what the series changes. A route has a start and an end. Each is this route's own local minimum, with the reactants or the products side by side, and their lowest form can lie well under it. Against 10 measured activation energies of H₂'s reaction with dangling bonds and of the H's loss, with zero-point terms, HSE06 was 0.35 eV off on average (16% of their size). That missed our marks, but beat predicting no change between like cases. The others' mean misses were: HISS 0.36 eV (17%), r²SCAN 0.39 eV (18%). At the Si and Ge of a channel, its barriers counted from H₂ in the gas were on average 0.33 eV too low (21%), and its energies to free an H atom 0.48 eV too high (18%). Some of the measured barriers count from H₂ dissolved in the oxide, which could move that first error by 0.1 eV (6%) either way. Those are all in Si, SiGe, SiC or SiO₂, and no other material's, passivant's or step's energy was checked."], "members": [{"member": "one of the stack's own Al–O bonds, at Al165–O222, 2.8 Å into the amorphous Al₂O₃ from interface 2, amorphous In₃GaZn₂O₈ over amorphous Al₂O₃", "note": "In r²SCAN another route's end, with the products placed otherwise, lies 0.48 eV under this one's, so the barrier from there is that much higher. The two paths differ in whether O134–Al171 changes, so some of the functionals' spread may come from that.", "HSE06": 0.13, "HISS": 0.14, "r²SCAN": 0.06, "r²SCAN+rVV10": 0.06, "RPBE": 0.03}, {"member": "one of the stack's own Zn–O bonds, at Zn51–O252, 0.6 Å into the amorphous In₃GaZn₂O₈ from interface 2, amorphous In₃GaZn₂O₈ over amorphous Al₂O₃", "note": "In HSE06 and r²SCAN an atom over 5 Å away moves by over 0.4 Å between the ends, so the energies may include a change in the stack itself. In HSE06 and r²SCAN the top is that of the reactants' approach, and H271–H272 breaks between later images, so no rates are given. In r²SCAN another route's start, with the reactants placed otherwise, lies 0.97 eV under this one's, so the barrier from there is that much higher.", "HSE06": 1.17, "HISS": 1.17, "r²SCAN": 1.03, "r²SCAN+rVV10": 1.02, "RPBE": 0.98}], "agreement": {"margin": 0.05, "all methods": {"on_each_member's_sign": {"agree": 1, "disagree": 0, "too_close_to_tell": 1}, "on_each_pair's_order": {"agree": 1, "disagree": 0}}, "HISS against HSE06": {"on_each_member's_sign": {"agree": 2, "disagree": 0}, "on_each_pair's_order": {"agree": 1, "disagree": 0}, "mean_difference": 0.005, "mean_absolute_difference_as_percent_of_the_mean_size": 0.8, "mean_absolute_difference_in_changes_between_members_as_percent_of_their_mean_size": 1.0}, "r²SCAN against HSE06": {"on_each_member's_sign": {"agree": 2, "disagree": 0}, "on_each_pair's_order": {"agree": 1, "disagree": 0}, "mean_difference": -0.105, "mean_absolute_difference_as_percent_of_the_mean_size": 16.2, "mean_absolute_difference_in_changes_between_members_as_percent_of_their_mean_size": 6.7}, "r²SCAN+rVV10 against HSE06": {"on_each_member's_sign": {"agree": 2, "disagree": 0}, "on_each_pair's_order": {"agree": 1, "disagree": 0}, "mean_difference": -0.11, "mean_absolute_difference_as_percent_of_the_mean_size": 16.9, "mean_absolute_difference_in_changes_between_members_as_percent_of_their_mean_size": 7.7}, "RPBE against HSE06": {"on_each_member's_sign": {"agree": 1, "disagree": 0, "too_close_to_tell": 1}, "on_each_pair's_order": {"agree": 1, "disagree": 0}, "mean_difference": -0.145, "mean_absolute_difference_as_percent_of_the_mean_size": 22.3, "mean_absolute_difference_in_changes_between_members_as_percent_of_their_mean_size": 8.7}}}, {"quantity": "the reaction energy, in eV", "methods_and_checks": ["Plane-wave PAW DFT, with waves that fade out about a cutoff of 510 eV and end at 561, the one k-point (¼, ¼, ¼) and 0.01 eV of Gaussian smearing. A learned potential proposed each route, and r²SCAN and HSE06 each relaxed its ends and its elastic band, unless a member's note says otherwise. The other hybrids are single points on HSE06's path, and the other functionals on r²SCAN's. Each member has its own lowest route, so the partner atoms can differ, as well as what the series changes. A route has a start and an end. Each is this route's own local minimum, with the reactants or the products side by side, and their lowest form can lie well under it. Against 10 measured activation energies of H₂'s reaction with dangling bonds and of the H's loss, with zero-point terms, HSE06 was 0.35 eV off on average (16% of their size). That missed our marks, but beat predicting no change between like cases. The others' mean misses were: HISS 0.36 eV (17%), r²SCAN 0.39 eV (18%). At the Si and Ge of a channel, its barriers counted from H₂ in the gas were on average 0.33 eV too low (21%), and its energies to free an H atom 0.48 eV too high (18%). Some of the measured barriers count from H₂ dissolved in the oxide, which could move that first error by 0.1 eV (6%) either way. Those are all in Si, SiGe, SiC or SiO₂, and no other material's, passivant's or step's energy was checked."], "members": [{"member": "one of the stack's own Al–O bonds, at Al165–O222, 2.8 Å into the amorphous Al₂O₃ from interface 2, amorphous In₃GaZn₂O₈ over amorphous Al₂O₃", "note": "In r²SCAN another route's end, with the products placed otherwise, lies 0.48 eV under this one's, so the barrier from there is that much higher. The two paths differ in whether O134–Al171 changes, so some of the functionals' spread may come from that.", "HSE06": 0.44, "HISS": 0.44, "r²SCAN": 0.53, "r²SCAN+rVV10": 0.56, "RPBE": 0.7}, {"member": "one of the stack's own In–O bonds, at In22–O65, 3.3 Å into the amorphous In₃GaZn₂O₈ from interface 2, amorphous In₃GaZn₂O₈ over amorphous Al₂O₃", "note": "In r²SCAN no part of the molecule ends on the bond's own In22. In r²SCAN the program warned that an end may lie above its minimum, which would make the barrier from it too low. In r²SCAN the path passes a well of at least 1.20 eV, so it is more than one step, and only one of its tops was climbed. In r²SCAN the path dips at least 0.57 eV under its end on that side of the top, so the barrier from that dip is higher. The hybrids' values are single points on r²SCAN's path.", "HSE06": -0.01, "HISS": -0.02, "r²SCAN": 0.07, "r²SCAN+rVV10": 0.07, "RPBE": 0.24}, {"member": "one of the stack's own Zn–O bonds, at Zn51–O252, 0.6 Å into the amorphous In₃GaZn₂O₈ from interface 2, amorphous In₃GaZn₂O₈ over amorphous Al₂O₃", "note": "In HSE06 and r²SCAN an atom over 5 Å away moves by over 0.4 Å between the ends, so the energies may include a change in the stack itself. In HSE06 and r²SCAN the top is that of the reactants' approach, and H271–H272 breaks between later images, so no rates are given. In r²SCAN another route's start, with the reactants placed otherwise, lies 0.97 eV under this one's, so the barrier from there is that much higher.", "HSE06": -0.98, "HISS": -0.99, "r²SCAN": -0.89, "r²SCAN+rVV10": -0.89, "RPBE": -0.79}], "agreement": {"margin": 0.05, "all methods": {"on_each_member's_sign": {"agree": 2, "disagree": 0, "too_close_to_tell": 1}, "on_each_pair's_order": {"agree": 3, "disagree": 0}}, "HISS against HSE06": {"on_each_member's_sign": {"agree": 2, "disagree": 0, "too_close_to_tell": 1}, "on_each_pair's_order": {"agree": 3, "disagree": 0}, "mean_difference": -0.00667, "mean_absolute_difference_as_percent_of_the_mean_size": 1.4, "mean_absolute_difference_in_changes_between_members_as_percent_of_their_mean_size": 0.7}, "r²SCAN against HSE06": {"on_each_member's_sign": {"agree": 2, "disagree": 0, "too_close_to_tell": 1}, "on_each_pair's_order": {"agree": 3, "disagree": 0}, "mean_difference": 0.0867, "mean_absolute_difference_as_percent_of_the_mean_size": 18.2, "mean_absolute_difference_in_changes_between_members_as_percent_of_their_mean_size": 0.7}, "r²SCAN+rVV10 against HSE06": {"on_each_member's_sign": {"agree": 2, "disagree": 0, "too_close_to_tell": 1}, "on_each_pair's_order": {"agree": 3, "disagree": 0}, "mean_difference": 0.0967, "mean_absolute_difference_as_percent_of_the_mean_size": 20.3, "mean_absolute_difference_in_changes_between_members_as_percent_of_their_mean_size": 2.8}, "RPBE against HSE06": {"on_each_member's_sign": {"agree": 2, "disagree": 0, "too_close_to_tell": 1}, "on_each_pair's_order": {"agree": 3, "disagree": 0}, "mean_difference": 0.233, "mean_absolute_difference_as_percent_of_the_mean_size": 49.0, "mean_absolute_difference_in_changes_between_members_as_percent_of_their_mean_size": 4.9}}}, {"quantity": "the top's height over the separated reactants, with the site neutral, any molecule in the gas and any carrier at the band edge of amorphous In₃GaZn₂O₈, in eV", "methods_and_checks": ["Plane-wave PAW DFT, with waves that fade out about a cutoff of 510 eV and end at 561, the one k-point (¼, ¼, ¼) and 0.01 eV of Gaussian smearing. A learned potential proposed each route, and r²SCAN and HSE06 each relaxed its ends and its elastic band, unless a member's note says otherwise. The other hybrids are single points on HSE06's path, and the other functionals on r²SCAN's. Each member has its own lowest route, so the partner atoms can differ, as well as what the series changes. A route has a start and an end. Each is this route's own local minimum, with the reactants or the products side by side, and their lowest form can lie well under it. Against 10 measured activation energies of H₂'s reaction with dangling bonds and of the H's loss, with zero-point terms, HSE06 was 0.35 eV off on average (16% of their size). That missed our marks, but beat predicting no change between like cases. The others' mean misses were: HISS 0.36 eV (17%), r²SCAN 0.39 eV (18%). At the Si and Ge of a channel, its barriers counted from H₂ in the gas were on average 0.33 eV too low (21%), and its energies to free an H atom 0.48 eV too high (18%). Some of the measured barriers count from H₂ dissolved in the oxide, which could move that first error by 0.1 eV (6%) either way. Those are all in Si, SiGe, SiC or SiO₂, and no other material's, passivant's or step's energy was checked."], "members": [{"member": "one of the stack's own Al–O bonds, at Al165–O222, 2.8 Å into the amorphous Al₂O₃ from interface 2, amorphous In₃GaZn₂O₈ over amorphous Al₂O₃", "note": "In r²SCAN another route's end, with the products placed otherwise, lies 0.48 eV under this one's, so the barrier from there is that much higher. The two paths differ in whether O134–Al171 changes, so some of the functionals' spread may come from that.", "HSE06": 2.01, "HISS": 1.99, "r²SCAN": 1.99, "r²SCAN+rVV10": 1.89, "RPBE": 2.55}, {"member": "one of the stack's own Zn–O bonds, at Zn51–O252, 0.6 Å into the amorphous In₃GaZn₂O₈ from interface 2, amorphous In₃GaZn₂O₈ over amorphous Al₂O₃", "note": "In HSE06 and r²SCAN an atom over 5 Å away moves by over 0.4 Å between the ends, so the energies may include a change in the stack itself. In HSE06 and r²SCAN the top is that of the reactants' approach, and H271–H272 breaks between later images, so no rates are given. In r²SCAN another route's start, with the reactants placed otherwise, lies 0.97 eV under this one's, so the barrier from there is that much higher.", "HSE06": 1.87, "HISS": 1.82, "r²SCAN": 1.79, "r²SCAN+rVV10": 1.67, "RPBE": 2.25}], "agreement": {"margin": 0.05, "all methods": {"on_each_member's_sign": {"agree": 2, "disagree": 0}, "on_each_pair's_order": {"agree": 1, "disagree": 0}}, "HISS against HSE06": {"on_each_member's_sign": {"agree": 2, "disagree": 0}, "on_each_pair's_order": {"agree": 1, "disagree": 0}, "mean_difference": -0.035, "mean_absolute_difference_as_percent_of_the_mean_size": 1.8, "mean_absolute_difference_in_changes_between_members_as_percent_of_their_mean_size": 21.4}, "r²SCAN against HSE06": {"on_each_member's_sign": {"agree": 2, "disagree": 0}, "on_each_pair's_order": {"agree": 1, "disagree": 0}, "mean_difference": -0.05, "mean_absolute_difference_as_percent_of_the_mean_size": 2.6, "mean_absolute_difference_in_changes_between_members_as_percent_of_their_mean_size": 42.9}, "r²SCAN+rVV10 against HSE06": {"on_each_member's_sign": {"agree": 2, "disagree": 0}, "on_each_pair's_order": {"agree": 1, "disagree": 0}, "mean_difference": -0.16, "mean_absolute_difference_as_percent_of_the_mean_size": 8.2, "mean_absolute_difference_in_changes_between_members_as_percent_of_their_mean_size": 57.1}, "RPBE against HSE06": {"on_each_member's_sign": {"agree": 2, "disagree": 0}, "on_each_pair's_order": {"agree": 1, "disagree": 0}, "mean_difference": 0.46, "mean_absolute_difference_as_percent_of_the_mean_size": 23.7, "mean_absolute_difference_in_changes_between_members_as_percent_of_their_mean_size": 114.3}}}]}